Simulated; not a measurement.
{"defect": "a dangling bond on Si, backed by two Si and one Ge (a centre of the Pb family)", "passivant": "Sb in place of the Si", "place": "0.9 Å into the Si₀.₇₅Ge₀.₂₅ from interface 1, strained Si₀.₇₅Ge₀.₂₅(001) under SiO₂", "stack": "SiO₂ on strained Si₀.₇₅Ge₀.₂₅(001)", "series": ["one dangling bond's passivants (at H106, a dangling bond on Si, backed by two Si and one Ge (a centre of the Pb family)) in a stack of SiO₂ on strained Si₀.₇₅Ge₀.₂₅(001), by the passivant", "Sb in place of the Si on the dangling bonds in a stack of SiO₂ on strained Si₀.₇₅Ge₀.₂₅(001)", "Sb in place of the X (X is the site's own atom), at the dangling bond that H106 leaves in a stack of SiO₂ on Si(001) (model 3), and in stacks of the same bonding, by the channel's share of Ge"], "model": "The clean cell has 208 atoms and is 10.9 × 10.9 Å in the plane. It repeats 18 Å of Si₀.₇₅Ge₀.₂₅ and 12 Å of amorphous SiO₂, with no vacuum. In the plane the Si₀.₇₅Ge₀.₂₅ has r²SCAN's lattice constant of Si (a = 5.444 Å). The alloy is ordered, but its atoms that bond to the film's anions are all Si, and so are those that bear H. Its band edges are those of a 16-atom cell of another order, which in r²SCAN lay within 0.06 eV (about 10% of the gap) of the mean of six random 64-atom ones. The film is one small, fully bonded network of about 2.2 g/cm³, which stands in for the glass. The channel's atoms with one, two and three bonds to O number 2, 5 and 2 at interface 1, and 2, 5 and 0 at interface 2. The cell has the bonds of a model of SiO₂ on Si(001). That is one of 48 networks that were annealed by switching bonds under a model of springs, with six H atoms on chosen sorts of site. The learned potential PET-MAD relaxed the lowest, and r²SCAN chose among eight for a low energy, a clean gap, a small field in the channel and a usual density. The cell was aged until 47 anneals and pushes with PET-MAD proposed nothing that r²SCAN put 0.01 eV lower. r²SCAN then relaxed its atoms and its period. A real interface has many local structures, and this is only one. The disorder of so small a cell leaves a built-in field of about 0.5 V/nm in the film, in HSE06, which shifts its levels with depth. The alloy's order has two planes of pure Si and two of half Ge in turn, which a trend with depth will follow. The three planes beside interface 2 have no Ge.", "method": "Plane-wave PAW DFT in our DFT code, with waves that fade out about a cutoff of 510 eV and end at 561, the one k-point (¼, ¼, ¼) and 0.01 eV of Gaussian smearing. The meta-GGA r²SCAN and the screened hybrid HSE06 each relaxed all the atoms, at a fixed lattice. The learned potential PET-MAD, which knows no charge, relaxed 10 starts of the bare defect and 15 with the passivant, and proposed their forms. Rough neutral single points, and then the relaxed states' orbitals, suggested which charges could be stable with the Fermi level between about -1.6 and 2.5 eV on HSE06's scale below. No charge past ±4 was tried, nor past ±2 in a cell that differs from the clean one only by an O atom or an added H. r²SCAN relaxed the likeliest forms, and any that were built by rule, with the charge +1, 0 or −1 when bare and 0, −1 or −2 with the passivant. HSE06 relaxed the lowest of them, and further starts. Each charge's lowest state was then solved again with a free spin and a search for lower electronic states. A charge counts only if it stays at the defect, and its periodic images are removed by this study's own solution of Komsa and Pasquarello's model for layered dielectrics. The single points are only of the charges that HSE06 holds. So small a cell can't show a shallow level. A layer's band edges are calculated apart, in the same functional on a k-mesh, and lined up by the potential at its inner atoms. They are the bulk material's, and lack a thin layer's confinement, though a monolayer's are those of the lone sheet. A crystal's have r²SCAN's shift from spin–orbit coupling, which nothing else has, and a glass's lie in the tails of its bands. No energy has vibrations or temperature.", "known_errors": "Against 10 measured activation energies of H₂'s reaction with dangling bonds and of the H's loss, with zero-point terms, HSE06 was 0.35 eV off on average (16% of their size). That missed our marks, but beat predicting no change between like cases. The others' mean misses were: HISS 0.36 eV (17%), r²SCAN 0.39 eV (18%). At the Si and Ge of a channel, its barriers counted from H₂ in the gas were on average 0.33 eV too low (21%), and its energies to free an H atom 0.48 eV too high (18%). Some of the measured barriers count from H₂ dissolved in the oxide, which could move that first error by 0.1 eV (6%) either way. Those are all in Si, SiGe, SiC or SiO₂, and no other material's, passivant's or step's energy was checked. r²SCAN's anharmonic X–H stretches were on average 2.6% from 12 measured ones, some of them on free surfaces. That failed our check, as it did no better between like cases than predicting no change. Against 10 measured levels of dangling bonds at Si and SiC under SiO₂, HSE06 was 0.58 eV off on average (28% of the gap). That failed our check, as it did no better between like cases than predicting no change. On Si its +1/0 levels were on average 0.31 eV too low (28%), and its 0/−1 levels 0.13 eV too high (12%). On SiC those of a C adatom over a second-layer C, which may not be the measured centre, were 2.01 eV too high (62%). Against 46 measured levels of main-group defects in bulk crystals, placed in the middle of such stacks' channels, HSE06 gave a value for 43, and was 0.13 eV off on average (7% of the gap). That missed our marks, but beat predicting no change between like cases. Against 24 measured levels of transition metals placed likewise, HSE06 was 0.18 eV off on average (13% of the gap). That passed our check. Against 9 measured levels in insulators, which are less surely assigned, HSE06 gave a value for 7, and was 0.54 eV off on average (8% of the insulator's calculated gap), mostly too low. That missed our marks, but beat predicting no change between like cases. Against 36 measured valence offsets at insulators, HSE06 was 0.73 eV off on average (36% of their size), mostly too low. That missed our marks, but beat predicting no change between like cases. HSE06's isotropic hyperfine couplings were a median of 22% from 9 measured ones. That missed our marks, but beat predicting no change between like cases. A 4×4 k-mesh moved r²SCAN's formation energies of seven defects by up to 0.03 eV (about 1%) in a stack on Si that is 12 Å wide, and a Si vacancy's by 0.18 eV (about 5%) in one of 11 Å. The search for forms had one round unless the method says two, and it can miss a lower one, above all in a glass. After one round, a harder search put some charge over 0.1 eV lower in r²SCAN in 18 of 70 random defects, by 0.55 eV on average (19% of those formation energies) and up to 1.3. After two, a third round did so in 8 of 50 others, by 0.47 eV on average (23% of those formation energies) and up to 1.0. A state with fewer than two unpaired electrons had our DFT code's light search for lower electronic states, and its standard one lowered none of 180 such states. In 139 defects, VASP's r²SCAN levels on the same structures differed by 0.02 eV on average (0.8% of the first layer's HSE06 gap). In 73 cases drawn at random, a wider search from another seed found a passivated form over 0.1 eV lower in r²SCAN for 21, by up to 3.44 eV (74% of its binding energy). In 69 cases, VASP's r²SCAN binding energy on the same structures differed by 0.03 eV on average (0.5%).", "notes": ["Bare: At a level outside the gap of Si₀.₇₅Ge₀.₂₅, one of the two charges would in time give its carrier to those bands. It stays at the defect here, since this thin cell's gap is wider or its own atoms hold it.", "With the passivant: Other charges were tried only in r²SCAN, which gave none that HSE06 took up. This cell can't show a shallow level."], "conventions": "Edges, levels and orbitals count from each functional's own valence edge of Si₀.₇₅Ge₀.₂₅, where that layer comes nearest to the bare defect. A built-in field makes that edge vary with depth, which moves any energy that changes the charge. A binding energy is what it takes to remove the passivant, and a reaction energy is negative where passivation gives energy off. A solid element has its r²SCAN structure, a dense k-mesh, and no spin unless it's Cr, Mn, Fe, Co or Ni. An energy at an edge or at mid-gap has the Fermi level there in Si₀.₇₅Ge₀.₂₅, and each defect in its lowest held charge. Atoms keep their numbers in the clean stack, added ones follow those, and z runs across the layers. Each near atom is at its periodic image nearest the defect, so a bond may cross the cell's edge. An IAO charge is an atom's charge in our DFT code's intrinsic atomic orbitals.", "band_edges_eV": {"HSE06": {"Si₀.₇₅Ge₀.₂₅": {"valence": 0.0, "conduction": 0.91}, "amorphous SiO₂": {"valence": -3.75, "conduction": 3.73}}, "HISS": {"Si₀.₇₅Ge₀.₂₅": {"valence": 0.0, "conduction": 1.17}, "amorphous SiO₂": {"valence": -4.27, "conduction": 4.28}}, "TASK": {"Si₀.₇₅Ge₀.₂₅": {"valence": 0.0, "conduction": 0.84}, "amorphous SiO₂": {"valence": -3.57, "conduction": 4.93}}, "r²SCAN": {"Si₀.₇₅Ge₀.₂₅": {"valence": 0.0, "conduction": 0.57}, "amorphous SiO₂": {"valence": -3.15, "conduction": 3.22}}, "G₀W₀ from HSE06, in the bulk crystal, on HSE06's scale, with no like correction to the defect's levels": {"known_error": "G₀W₀'s edges aren't shown to be better than the hybrids'. It has no vertex terms or vibrations, its gap of Si is 1.41 eV, or 26% over the 1.12 measured at room temperature, and a start from r²SCAN made seven crystals' gaps 6 to 15% narrower.", "Si₀.₇₅Ge₀.₂₅": {"valence": -0.55, "conduction": 0.63}}}, "reaction_energy_at_mid-gap_eV": {"exchanging atoms with rhombohedral Sb and Si": {"HSE06": -0.94, "HISS": -1.0, "r²SCAN": -0.91}}, "effect on the gap of Si₀.₇₅Ge₀.₂₅": {"bare, it has a deep level in the gap; with the passivant, it is neutral across the gap": ["HSE06", "HISS", "r²SCAN"]}, "lowest_held_charges_as_the_Fermi_level_rises_through_that_gap": {"bare": {"HSE06": ["0", "−1"], "HISS": ["0", "−1"], "TASK": ["0", "−1"], "r²SCAN": ["0", "−1"]}, "passivated": {"HSE06": ["0"], "HISS": ["0"], "r²SCAN": ["0"]}}, "charge_transition_levels_eV": {"bare": {"+1/0": {"HSE06": -0.21, "HISS": -0.15, "TASK": -0.48, "r²SCAN": -0.28}, "0/−1": {"HSE06": 0.56, "HISS": 0.89, "TASK": 0.33, "r²SCAN": 0.33}}, "passivated": "No deep level was found."}, "agreement_of_the_functionals": {"all_give_the_reaction_with_the_elements_one_sign": true, "all_give_one_effect_on_the_gap": true}, "bare_at_mid-gap_in_HSE06": [{"charge": "0", "net_spin_moment_mu_B": 1, "atoms": [{"atom": "Si100", "bonds_angstrom": {"Si105": 2.298, "Si92": 2.308, "Ge93": 2.385}, "bond_angles_degrees": [100.2, 113.1, 114.7], "iao_charge": -0.05, "iao_charge_in_the_clean_stack": 0.06}], "largest_move_of_a_host_atom_angstrom": {"within 5 Å": 0.05, "beyond": 0.02}, "hirshfeld_spins": {"Si100": 0.57}, "hyperfine_couplings_MHz": [{"atom": "Si100", "isotope": "Si-29", "isotropic": -293.4, "principal_values": [-430.7, -225.6, -224.0]}, {"atom": "Si84", "isotope": "Si-29", "isotropic": -26.8, "principal_values": [-37.5, -21.8, -21.2]}, {"atom": "Si105", "isotope": "Si-29", "isotropic": 18.1, "principal_values": [7.5, 22.1, 24.6]}, {"atom": "Ge103", "isotope": "Ge-73", "isotropic": -15.3, "principal_values": [-20.8, -12.8, -12.3]}], "localised_orbitals": [{"eV": 0.99, "spin": "down", "filling": 0.0, "share_on_the_near_atoms": 0.78, "largest_shares": {"Si100": 0.43}}], "included_correction_for_periodic_images_eV": 0.0}], "passivated_in_HSE06": [{"charge": "0", "net_spin_moment_mu_B": 0, "atoms": [{"atom": "Sb209", "bonds_angstrom": {"Si105": 2.53, "Si92": 2.555, "Ge93": 2.647}, "bond_angles_degrees": [89.4, 98.5, 101.2], "iao_charge": 0.07}], "new_bonds_angstrom": {"Si92–Sb209": 2.55, "Ge93–Sb209": 2.65, "Si105–Sb209": 2.53}, "largest_move_of_a_host_atom_angstrom": {"within 5 Å": 0.1, "beyond": 0.05}, "included_correction_for_periodic_images_eV": 0.0, "near_atoms_angstrom": {"Sb209": [0.0, 0.0, 0.0], "Si105": [1.72, -1.33, 1.29], "Si92": [-0.84, -1.75, -1.67], "Ge93": [1.94, 1.04, -1.46], "O174": [2.37, -0.07, 2.14], "O107": [-2.61, 1.9, -1.06], "O200": [1.17, -2.38, 2.44], "Si82": [0.54, 2.42, -2.81], "Si83": [-2.22, -0.47, -3.05], "Si99": [-1.83, -3.33, -0.26], "O190": [-2.55, -2.69, 1.05], "O108": [-1.34, 3.62, 0.07], "Si89": [-3.64, 0.85, -1.79], "Si97": [-2.85, 3.02, 0.08], "Si135": [2.03, 0.51, 3.62], "O172": [1.04, 1.78, 3.64], "Si90": [-0.63, 3.96, -1.43]}}], "charges_tried_and_not_held_with_the_passivant": {"r²SCAN": {"−1": "an electron lay in the stack's own empty states, wholly or in part", "−2": "an electron lay in the stack's own empty states, wholly or in part"}}, "run_times": ["r²SCAN relaxation in our DFT code, 5 runs (207 to 208 atoms): 37 to 109 s each on 16 vCPUs (AMD EPYC).", "search of the defect's forms with the learned potential PET-MAD, 2 runs (207 atoms): 127 to 158 s each on 16 vCPUs (AMD EPYC).", "r²SCAN single point with a search for lower states in our DFT code, 4 runs (207 to 208 atoms): 87 to 319 s each on 16 vCPUs (AMD EPYC).", "r²SCAN rough single points on the proposed forms in our DFT code, 3 runs (207 atoms): 15 to 52 s each on 16 vCPUs (AMD EPYC).", "HSE06 relaxation in our DFT code, 4 runs (207 to 208 atoms): 195 to 401 s each on 16 vCPUs (AMD EPYC).", "HSE06 single point with a search for lower states in our DFT code, 2 runs (207 to 208 atoms): 34 to 36 s each on one H100.", "HSE06 single point with a search for lower states in our DFT code, 3 runs (207 atoms): 27 to 33 s each on one H200.", "HISS single point with a search for lower states in our DFT code, 4 runs (207 to 208 atoms): 46 to 58 s each on one H200.", "TASK single point with a search for lower states in our DFT code, 4 runs (207 to 208 atoms): 86 to 239 s each on 16 vCPUs (AMD EPYC).", "r²SCAN relaxation in our DFT code, 5 runs (207 atoms): 11 to 15 s each on one H100.", "r²SCAN single point with a search for lower states in our DFT code (207 atoms): 13 s on one H100.", "HSE06 relaxation in our DFT code (207 atoms): 17 s on one H100.", "HISS single point with a search for lower states in our DFT code (207 atoms): 45 s on one H100."]}